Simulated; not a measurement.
{"series": "Gases in amorphous Si₂N₂O", "what_changes": "the gas", "about": "These values are gathered from the members' own records, and the series may have further members that aren't given here. A pair of members is compared in the methods that have both. The methods disagree on it if two put it in opposite orders, each by more than any stated margin, and it's otherwise too close to tell if one is within that margin. Signs are counted likewise. A percentage is null where the mean size is within the margin. Agreement between methods doesn't show that they're right.", "quantities": [{"quantity": "the energy of solution at the lowest site, above the free gas, in eV", "methods_and_checks": ["Plane-wave PAW DFT in VASP 6.6.1, at Γ, as medians over up to five periodic amorphous cells of about 100 to 150 atoms, each with one whole, neutral molecule or atom of the gas. The cells were quenched by a learned potential, or built by bond switching with an assumed chemistry, and then relaxed by DFT. A learned potential proposed the sites and paths, with N₂ standing in for O₂ and NO, and r²SCAN+rVV10 converged those that decide. The other methods are single points at its structures, and r²SCAN alone lacks long-range dispersion. There is no zero-point or thermal term. Only the whole gas is followed. One that reacts with a film may be held more tightly, or pass through in another form, which these values leave out. r²SCAN+rVV10's medians, with zero-point energy, were compared with measurements by marks that were set beforehand. For He, Ne, H₂, O₂, Ar and N₂ in plain, melt-quenched amorphous SiO₂ they're 0.07 eV from silica glass's heats of solution on average, and five bind too strongly. That passes the mark of 0.1 eV, but is 64% of their mean size, so it shows little more than that they're small. SiO₂ of ordinary density that was built by bond switching does the same. No other member was checked."], "members": [{"member": "He", "note": "In 5 of 5 cells, r²SCAN+rVV10 gives -0.03, 0.02, 0.01, 0.08 and -0.06.", "r²SCAN+rVV10": 0.01, "rev-vdW-DF2": 0.01, "PBE0-D3(BJ)": 0.0, "r²SCAN": 0.06}, {"member": "Ne", "note": "In 5 of 5 cells, r²SCAN+rVV10 gives -0.15, -0.05, -0.09, 0.06 and -0.19.", "r²SCAN+rVV10": -0.09, "rev-vdW-DF2": 0.01, "PBE0-D3(BJ)": 0.02, "r²SCAN": 0.04}, {"member": "Ar", "note": "In 5 of 5 cells, r²SCAN+rVV10 gives 0.11, 0.50, 0.27, 0.84 and -0.32. Doubts: the film settled round the gas.", "r²SCAN+rVV10": 0.27, "rev-vdW-DF2": 0.35, "PBE0-D3(BJ)": 0.28, "r²SCAN": 0.57}, {"member": "Kr", "note": "In 5 of 5 cells, r²SCAN+rVV10 gives 0.38, 0.96, 0.60, 1.40 and -0.32. Doubts: the film settled round the gas.", "r²SCAN+rVV10": 0.6, "rev-vdW-DF2": 0.67, "PBE0-D3(BJ)": 0.52, "r²SCAN": 0.98}, {"member": "H₂", "note": "In 5 of 5 cells, r²SCAN+rVV10 gives -0.12, 0.00, -0.07, 0.03 and -0.19.", "r²SCAN+rVV10": -0.07, "rev-vdW-DF2": -0.05, "PBE0-D3(BJ)": -0.12, "r²SCAN": 0.05}, {"member": "H₂O", "note": "In 5 of 5 cells, r²SCAN+rVV10 gives -0.70, -0.75, -0.45, -0.73 and -0.64. Doubts: the gas sometimes reacted with the film in DFT.", "r²SCAN+rVV10": -0.7, "rev-vdW-DF2": -0.58, "PBE0-D3(BJ)": -0.58, "r²SCAN": -0.43}, {"member": "N₂", "note": "In 5 of 5 cells, r²SCAN+rVV10 gives 0.18, 0.58, 0.24, 0.75 and -0.34. Doubts: the gas sometimes reacted with the film in the learned potential.", "r²SCAN+rVV10": 0.24, "rev-vdW-DF2": 0.34, "PBE0-D3(BJ)": 0.23, "r²SCAN": 0.59}, {"member": "O₂", "note": "In 5 of 5 cells, r²SCAN+rVV10 gives -0.03, 0.30, -0.04, 0.46 and -0.38.", "r²SCAN+rVV10": -0.03, "rev-vdW-DF2": 0.1, "PBE0-D3(BJ)": 0.14, "r²SCAN": 0.29}], "agreement": {"margin": 0.05, "all methods but r²SCAN": {"on_each_member's_sign": {"agree": 4, "disagree": 0, "too_close_to_tell": 4}, "on_each_pair's_order": {"agree": 23, "disagree": 0, "too_close_to_tell": 5}}, "all methods": {"on_each_member's_sign": {"agree": 4, "disagree": 0, "too_close_to_tell": 4}, "on_each_pair's_order": {"agree": 22, "disagree": 0, "too_close_to_tell": 6}}, "rev-vdW-DF2 against r²SCAN+rVV10": {"on_each_member's_sign": {"agree": 4, "disagree": 0, "too_close_to_tell": 4}, "on_each_pair's_order": {"agree": 23, "disagree": 0, "too_close_to_tell": 5}, "mean_difference": 0.0775, "mean_absolute_difference_as_percent_of_the_mean_size": 30.8, "mean_absolute_difference_in_changes_between_members_as_percent_of_their_mean_size": 12.8}, "PBE0-D3(BJ) against r²SCAN+rVV10": {"on_each_member's_sign": {"agree": 5, "disagree": 0, "too_close_to_tell": 3}, "on_each_pair's_order": {"agree": 23, "disagree": 0, "too_close_to_tell": 5}, "mean_difference": 0.0325, "mean_absolute_difference_as_percent_of_the_mean_size": 27.9, "mean_absolute_difference_in_changes_between_members_as_percent_of_their_mean_size": 25.1}, "r²SCAN against r²SCAN+rVV10": {"on_each_member's_sign": {"agree": 4, "disagree": 0, "too_close_to_tell": 4}, "on_each_pair's_order": {"agree": 22, "disagree": 0, "too_close_to_tell": 6}, "mean_difference": 0.24, "mean_absolute_difference_as_percent_of_the_mean_size": 95.5, "mean_absolute_difference_in_changes_between_members_as_percent_of_their_mean_size": 34.2}}}, {"quantity": "the barrier to permeation, which is the highest energy on the lowest endless path minus the free gas's, in eV", "methods_and_checks": ["Plane-wave PAW DFT in VASP 6.6.1, at Γ, as medians over up to five periodic amorphous cells of about 100 to 150 atoms, each with one whole, neutral molecule or atom of the gas. The cells were quenched by a learned potential, or built by bond switching with an assumed chemistry, and then relaxed by DFT. A learned potential proposed the sites and paths, with N₂ standing in for O₂ and NO, and r²SCAN+rVV10 converged those that decide. The other methods are single points at its structures, and r²SCAN alone lacks long-range dispersion. There is no zero-point or thermal term. Only the whole gas is followed. One that reacts with a film may be held more tightly, or pass through in another form, which these values leave out. r²SCAN+rVV10's medians, with zero-point energy, were compared with measurements by marks that were set beforehand. Plain, melt-quenched amorphous SiO₂ passes, against silica glass. For He, Ne, H₂, O₂, Ar and N₂ the barriers to diffusion are off by 0.11 eV (14%) on average, and the permeabilities, at 200 to 1,000 °C, by a factor of 5. With Kr too, the permeabilities' activation energies are off by 0.16 eV (19%). Ar's barriers are too high, and O₂'s and N₂'s too low. SiO₂ of ordinary density that was built by bond switching is too open: its permeabilities are about 30 times too high, and their activation energies just miss their mark of 25%. A looser set of four barriers to diffusion, whose real films may differ from these cells, is off by 44%, and misses its mark of 35%. He's in amorphous ZrSiO₄ is within 1%, and water's is too low by under 10% in SiO₂ and by about a quarter in porous SiCOH, but H₂'s in hydrogenated carbon is six times too high. Against membranes that probably have pores or defects, with no mark, the activation energies of He and H₂ in SiC:H are six to eight times too high, and in the most methylated SiCOH, He's is about 20% too high and CO₂'s a third of the measured one. So a deposited film may pass a gas far more easily than these cells do. No other member was checked."], "members": [{"member": "He", "r²SCAN+rVV10": 0.93, "rev-vdW-DF2": 0.99, "PBE0-D3(BJ)": 0.88, "r²SCAN": 0.98}, {"member": "Ne", "note": "In 5 of 5 cells, r²SCAN+rVV10 gives 2.24, 1.73, 2.77, 1.74 and 1.36.", "r²SCAN+rVV10": 1.74, "rev-vdW-DF2": 1.92, "PBE0-D3(BJ)": 1.91, "r²SCAN": 1.88}, {"member": "Ar", "note": "In 5 of 5 cells, r²SCAN+rVV10 gives 5.56, 4.83, 6.14, 4.57 and 3.77. Doubts: the film settled round the gas.", "r²SCAN+rVV10": 4.83, "rev-vdW-DF2": 4.67, "PBE0-D3(BJ)": 4.76, "r²SCAN": 5.13}, {"member": "Kr", "note": "In 5 of 5 cells, r²SCAN+rVV10 gives 6.46, 6.58, 7.53, 5.95 and 5.04. Doubts: the film settled round the gas.", "r²SCAN+rVV10": 6.46, "rev-vdW-DF2": 6.3, "PBE0-D3(BJ)": 6.2, "r²SCAN": 6.8}, {"member": "H₂", "rev-vdW-DF2": 1.19, "r²SCAN": 1.29}, {"member": "H₂O", "note": "In 5 of 5 cells, r²SCAN+rVV10 gives 2.69, 2.77, 2.70, 2.29 and 4.40. Doubts: the gas sometimes reacted with the film in DFT; in DFT the gas reacts on its path.", "r²SCAN+rVV10": 2.7, "rev-vdW-DF2": 2.7, "PBE0-D3(BJ)": 2.67, "r²SCAN": 2.96}, {"member": "N₂", "note": "In 5 of 5 cells, r²SCAN+rVV10 gives 4.79, 4.39, 6.49, 3.87 and 3.22. Doubts: the gas sometimes reacted with the film in DFT.", "r²SCAN+rVV10": 4.39, "rev-vdW-DF2": 4.25, "PBE0-D3(BJ)": 4.44, "r²SCAN": 4.74}, {"member": "O₂", "note": "In 5 of 5 cells, r²SCAN+rVV10 gives 3.64, 3.38, 5.30, 2.91 and 2.39. Doubts: the gas sometimes reacted with the film in DFT; the gas is partly an ion; in DFT the gas reacts on its path; another electronic state may be lower; spin has passed to the film.", "r²SCAN+rVV10": 3.38, "rev-vdW-DF2": 3.23, "PBE0-D3(BJ)": 3.73, "r²SCAN": 3.72}]}, {"quantity": "the barrier to diffusion, which is the highest energy on the lowest endless path minus the lowest site's, in eV", "methods_and_checks": ["Plane-wave PAW DFT in VASP 6.6.1, at Γ, as medians over up to five periodic amorphous cells of about 100 to 150 atoms, each with one whole, neutral molecule or atom of the gas. The cells were quenched by a learned potential, or built by bond switching with an assumed chemistry, and then relaxed by DFT. A learned potential proposed the sites and paths, with N₂ standing in for O₂ and NO, and r²SCAN+rVV10 converged those that decide. The other methods are single points at its structures, and r²SCAN alone lacks long-range dispersion. There is no zero-point or thermal term. Only the whole gas is followed. One that reacts with a film may be held more tightly, or pass through in another form, which these values leave out. r²SCAN+rVV10's medians, with zero-point energy, were compared with measurements by marks that were set beforehand. Plain, melt-quenched amorphous SiO₂ passes, against silica glass. For He, Ne, H₂, O₂, Ar and N₂ the barriers to diffusion are off by 0.11 eV (14%) on average, and the permeabilities, at 200 to 1,000 °C, by a factor of 5. With Kr too, the permeabilities' activation energies are off by 0.16 eV (19%). Ar's barriers are too high, and O₂'s and N₂'s too low. SiO₂ of ordinary density that was built by bond switching is too open: its permeabilities are about 30 times too high, and their activation energies just miss their mark of 25%. A looser set of four barriers to diffusion, whose real films may differ from these cells, is off by 44%, and misses its mark of 35%. He's in amorphous ZrSiO₄ is within 1%, and water's is too low by under 10% in SiO₂ and by about a quarter in porous SiCOH, but H₂'s in hydrogenated carbon is six times too high. Against membranes that probably have pores or defects, with no mark, the activation energies of He and H₂ in SiC:H are six to eight times too high, and in the most methylated SiCOH, He's is about 20% too high and CO₂'s a third of the measured one. So a deposited film may pass a gas far more easily than these cells do. No other member was checked."], "members": [{"member": "He", "note": "In 5 of 5 cells, r²SCAN+rVV10 gives 1.20, 0.87, 1.55, 0.85 and 0.79.", "r²SCAN+rVV10": 0.87, "rev-vdW-DF2": 0.89, "PBE0-D3(BJ)": 0.86, "r²SCAN": 0.87}, {"member": "Ne", "note": "In 5 of 5 cells, r²SCAN+rVV10 gives 2.38, 1.78, 2.86, 1.68 and 1.56.", "r²SCAN+rVV10": 1.78, "rev-vdW-DF2": 1.79, "PBE0-D3(BJ)": 1.82, "r²SCAN": 1.79}, {"member": "Ar", "note": "In 5 of 5 cells, r²SCAN+rVV10 gives 5.46, 4.34, 5.87, 3.73 and 4.09. Doubts: the film settled round the gas.", "r²SCAN+rVV10": 4.34, "rev-vdW-DF2": 4.06, "PBE0-D3(BJ)": 4.22, "r²SCAN": 4.33}, {"member": "Kr", "note": "In 5 of 5 cells, r²SCAN+rVV10 gives 6.08, 5.62, 6.93, 4.55 and 5.36. Doubts: the film settled round the gas.", "r²SCAN+rVV10": 5.62, "rev-vdW-DF2": 5.25, "PBE0-D3(BJ)": 5.44, "r²SCAN": 5.61}, {"member": "H₂", "rev-vdW-DF2": 1.29, "PBE0-D3(BJ)": 1.18, "r²SCAN": 1.24}, {"member": "H₂O", "note": "In 5 of 5 cells, r²SCAN+rVV10 gives 3.39, 3.53, 3.14, 3.02 and 5.04. Doubts: the gas sometimes reacted with the film in DFT; in DFT the gas reacts on its path.", "r²SCAN+rVV10": 3.39, "rev-vdW-DF2": 3.3, "PBE0-D3(BJ)": 3.23, "r²SCAN": 3.38}, {"member": "N₂", "note": "In 5 of 5 cells, r²SCAN+rVV10 gives 4.61, 3.81, 6.24, 3.12 and 3.56. Doubts: the gas sometimes reacted with the film in DFT.", "r²SCAN+rVV10": 3.81, "rev-vdW-DF2": 3.6, "PBE0-D3(BJ)": 3.86, "r²SCAN": 3.82}, {"member": "O₂", "note": "In 5 of 5 cells, r²SCAN+rVV10 gives 3.66, 3.08, 5.34, 2.45 and 2.78. Doubts: the gas sometimes reacted with the film in DFT; the gas is partly an ion; in DFT the gas reacts on its path; another electronic state may be lower; spin has passed to the film.", "r²SCAN+rVV10": 3.08, "rev-vdW-DF2": 2.77, "PBE0-D3(BJ)": 3.23, "r²SCAN": 3.09}]}]}